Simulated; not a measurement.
{"material": "amorphous SiO₂/largely crystalline HfO₂ with an oxide layer of 75% Sr and 25% Ga", "family": "dipole layers between amorphous silica and largely crystalline hafnia", "design": {"dopant": "Sr", "codopant": "Ga", "share": 25}, "added_cations_1e14_per_cm2": {"Ga": 1.81, "Sr": 5.44}, "method": "Learned potentials made this structure. NEP89 quenched the two films, and PET-MAD relaxed them, and then, with every mass set to 25 u, melted the middle of the stack at 5000 K, held it at 3200 K for 4.5 ps, cooled it to 1400 K in 9 ps and then to 100 K, and relaxed it. r²SCAN at 500 eV (PAW, Γ point, dipole correction) then relaxed it for up to 12 steps, towards 0.12 eV/Å. Atoms tagged 0 stayed where the potentials put them, and those tagged 2 moved as one body. The undoped stacks' and crystalline oxides' values were calculated beforehand in the DFT code, with the same PAW files. A threshold shift is the vacuum step of a blank, which is the same stack with a layer of HfO₂, less this stack's.", "check_against_measurements": "This method missed its check: for six elements, differences between mean shifts were 0.32 V off, where 0.25 was allowed and predicting no change gives 0.44. That supports a large change's direction, and not its size. The other quantities are unchecked. No measured shift was compared for Ga. Measured with Sr alone, in other stacks: the most negative of five caps of unknown dose (Kirsch et al., Applied Physics Letters, 2008), whose shifts were 0.25 to 0.6 V in size (Sivasubramani et al., VLSI Symposium 2007).", "limits": "There is no silicon channel, gate metal or fixed charge, and the layer was put at the interface by hand. The potentials have no explicit long-range electrostatics. PET-MAD's energies favour large dipoles more than r²SCAN's do, so it probably exaggerates differences between layers. The slab's free faces can set its gap. The melt's height is fixed by an assumed volume for each oxide, which the added thickness mostly repeats.", "note": "This is one small glass. Its step scatters from glass to glass by 0.6 to 1.2 V, depending on the layer, so only the mean of many is a prediction. A state's shares are as the DFT code divides it among the atoms, and another division would give other shares.", "zero_of_the_shifts": "The blank only adds HfO₂ to HfO₂, which should shift nothing, yet its vacuum step lies 0.26 ± 0.05 V from that of the stack with no layer, for an unknown cause. So the zero of these shifts is unsure by about that much, and those from the blank were mostly more negative than the measured ones.", "threshold_shift_of_all_cells_V": {"mean": -0.777, "standard_error": 0.074, "cells": 128, "mean_from_the_stack_with_no_layer": -0.512}, "r2SCAN": {"vacuum_step_hafnia_less_silica_eV": -1.228, "slab_gap_eV": 4.109, "highest_filled_state_shares": {"O": 0.94, "Si": 0.04, "Hf": 0.0, "Sr": 0.01, "Ga": 0.0}, "lowest_empty_state_shares": {"O": 0.45, "Si": 0.0, "Hf": 0.53, "Sr": 0.01, "Ga": 0.01}, "threshold_shift_V": -0.548, "largest_force_left_eV_per_angstrom": 0.104, "dopants": {"Ga": {"effective_coordination_number": 3.94, "oxygen_bond_angstrom": 1.849, "share_of_its_oxygens_on_Si": 0.57, "share_of_its_oxygens_on_Hf": 0.29}, "Sr": {"effective_coordination_number": 4.84, "oxygen_bond_angstrom": 2.525, "share_of_its_oxygens_on_Si": 0.63, "share_of_its_oxygens_on_Hf": 0.33}}, "Si_O_Si_bridges": 42, "oxygens_on_one_Si": 12, "O_O_bonds": 0}, "structure_from_the_learned_potentials": {"cell_angstrom": [10.5, 10.5, 30.0], "elements": "O O Si O Si Si Si O O O O Si O O O O O O O Si O Si O Si O Si Si O O Si O Si O O O O O Si O O Si O Si Si O O Si O O O O Si Si O O O Si O Si O O O O O O O O Si O Si Si O O O O O Hf O O Hf Hf Hf O O Hf O O O O O Hf O O Hf Hf Hf Hf O O O O O Hf O Hf O O O Hf O O O O O O O Hf Hf Hf Hf Hf O Hf Hf O O O O O O Hf O O Hf O O O Hf O O Hf O O O O Sr Sr O Sr Sr O O Sr O O O Ga O O Sr Ga", "tags": "10101110010010010110101010010010010000111011101000000100111001110110001011212111111121122221121212111121122121122222111111212111111121111221111111111111111111111", "positions_angstrom": [[3.5, 1.377, 10.305], [4.858, 1.587, 7.942], [5.018, 6.898, 9.784], [4.294, 5.002, 7.02], [8.7, 4.846, 12.378], [0.581, 2.961, 13.127], [2.726, 8.533, 14.25], [9.667, 4.363, 6.425], [8.791, 8.791, 8.568], [10.187, 4.235, 12.553], [9.619, 6.216, 8.088], [8.195, 3.984, 7.045], [4.285, 6.102, 11.015], [8.882, 0.385, 5.473], [7.023, 5.058, 6.689], [8.112, 4.936, 10.88], [2.601, 3.229, 6.209], [0.187, 2.723, 14.653], [8.36, 2.459, 11.002], [2.325, 1.642, 6.31], [9.433, 7.346, 15.273], [7.65, 1.052, 6.319], [8.54, 0.446, 12.652], [9.894, 7.629, 8.824], [5.731, 7.373, 12.841], [5.708, 5.776, 7.277], [1.197, 8.036, 6.549], [1.258, 8.292, 14.906], [0.794, 8.129, 8.146], [0.125, 5.529, 6.994], [5.64, 8.231, 10.405], [8.999, 10.402, 8.574], [2.305, 1.253, 7.913], [3.051, 7.537, 12.92], [0.942, 1.291, 5.567], [7.701, 0.554, 7.871], [5.988, 5.991, 8.865], [3.509, 1.893, 8.819], [5.475, 9.986, 12.223], [7.84, 8.548, 11.604], [4.319, 6.551, 12.622], [0.524, 9.231, 5.696], [6.259, 8.666, 11.875], [8.207, 0.056, 14.193], [10.176, 8.568, 12.887], [8.339, 3.732, 8.642], [10.184, 8.545, 14.548], [3.242, 3.494, 8.829], [4.696, 9.592, 7.385], [5.389, 7.23, 6.615], [7.774, 2.646, 6.266], [4.857, 0.524, 6.684], [4.173, 8.086, 7.293], [6.068, 3.368, 10.04], [3.883, 7.493, 8.787], [3.593, 0.827, 5.7], [7.608, 3.592, 10.085], [7.215, 9.308, 14.369], [9.222, 7.761, 11.857], [1.544, 5.079, 7.654], [6.196, 0.616, 5.786], [0.217, 1.735, 12.042], [2.193, 3.282, 12.967], [10.002, 7.477, 10.453], [0.556, 6.672, 5.928], [9.39, 0.302, 10.106], [8.822, 6.444, 12.723], [10.387, 0.167, 6.053], [2.803, 8.039, 6.432], [2.924, 4.26, 7.424], [9.276, 1.23, 11.45], [10.269, 0.291, 7.664], [5.034, 2.702, 21.299], [8.495, 0.958, 21.733], [6.099, 4.463, 22.703], [5.517, 0.682, 19.266], [1.824, 6.209, 23.68], [5.053, 6.207, 21.176], [8.166, 8.458, 17.933], [1.583, 6.196, 19.639], [5.47, 6.171, 19.188], [3.939, 0.884, 18.149], [2.786, 4.335, 15.758], [8.514, 7.93, 21.697], [9.51, 0.96, 23.458], [7.696, 2.742, 20.044], [2.507, 9.59, 21.784], [6.098, 0.962, 22.71], [8.296, 2.71, 23.804], [3.154, 7.961, 23.641], [6.987, 6.215, 22.085], [6.76, 4.01, 16.013], [2.795, 0.941, 20.057], [1.825, 9.706, 23.683], [4.01, 7.966, 21.824], [6.988, 2.712, 22.085], [1.764, 2.988, 19.798], [8.294, 6.205, 23.8], [7.366, 6.412, 19.987], [3.169, 7.812, 19.862], [10.337, 2.363, 19.499], [1.789, 7.178, 17.792], [9.511, 4.461, 23.445], [2.433, 2.308, 17.967], [6.905, 2.992, 17.715], [3.15, 0.958, 23.631], [0.073, 2.703, 22.741], [4.995, 10.07, 16.936], [6.988, 9.712, 22.088], [8.492, 4.538, 21.669], [2.594, 6.198, 21.809], [8.293, 9.706, 23.811], [0.072, 6.208, 22.744], [0.072, 9.706, 22.753], [6.097, 7.962, 22.712], [0.785, 4.456, 24.517], [4.058, 4.419, 21.834], [4.091, 0.957, 21.762], [6.613, 9.746, 18.19], [9.294, 4.248, 19.702], [3.564, 4.087, 17.533], [5.853, 4.327, 18.701], [9.51, 7.961, 23.453], [8.999, 7.836, 19.608], [3.152, 4.462, 23.629], [3.384, 4.534, 19.841], [4.841, 2.452, 17.155], [2.577, 9.787, 18.022], [10.345, 10.165, 19.36], [4.228, 6.053, 17.558], [3.567, 8.047, 17.439], [4.989, 9.68, 21.361], [0.784, 0.961, 24.527], [8.837, 0.945, 19.72], [5.46, 8.062, 18.482], [4.961, 2.634, 13.924], [0.64, 4.539, 20.578], [1.823, 2.708, 23.678], [0.783, 7.955, 24.525], [7.599, 9.711, 20.096], [1.697, 9.49, 19.839], [1.589, 4.567, 18.237], [0.525, 7.874, 20.266], [2.567, 2.802, 21.787], [9.649, 10.089, 14.951], [7.19, 6.723, 14.85], [0.418, 5.691, 16.4], [7.541, 1.413, 14.865], [5.1, 0.175, 14.532], [10.216, 1.662, 16.605], [4.356, 5.209, 13.441], [7.893, 0.991, 17.884], [3.205, 9.815, 11.29], [7.594, 4.317, 13.427], [2.908, 10.003, 13.683], [9.862, 6.092, 18.946], [6.71, 3.083, 14.454], [8.801, 3.745, 17.789], [3.759, 8.102, 15.428], [4.276, 3.422, 11.38], [3.482, 3.75, 14.226]]}, "structure_after_r2SCAN": {"cell_angstrom": [10.5, 10.5, 30.0], "elements": "O O Si O Si Si Si O O O O Si O O O O O O O Si O Si O Si O Si Si O O Si O Si O O O O O Si O O Si O Si Si O O Si O O O O Si Si O O O Si O Si O O O O O O O O Si O Si Si O O O O O Hf O O Hf Hf Hf O O Hf O O O O O Hf O O Hf Hf Hf Hf O O O O O Hf O Hf O O O Hf O O O O O O O Hf Hf Hf Hf Hf O Hf Hf O O O O O O Hf O O Hf O O O Hf O O Hf O O O O Sr Sr O Sr Sr O O Sr O O O Ga O O Sr Ga", "tags": "10101110010010010110101010010010010000111011101000000100111001110110001011212111111121122221121212111121122121122222111111212111111121111221111111111111111111111", "positions_angstrom": [[3.527, 1.4, 10.311], [4.858, 1.587, 7.942], [5.038, 6.924, 9.776], [4.294, 5.002, 7.02], [8.798, 4.877, 12.356], [0.671, 3.007, 13.078], [2.843, 8.568, 14.266], [9.667, 4.363, 6.425], [8.791, 8.791, 8.568], [10.3, 4.286, 12.482], [9.619, 6.216, 8.088], [8.195, 3.984, 7.045], [4.325, 6.142, 11.024], [8.882, 0.385, 5.473], [7.023, 5.058, 6.689], [8.166, 4.96, 10.873], [2.601, 3.229, 6.209], [0.264, 2.764, 14.597], [8.432, 2.488, 11.0], [2.325, 1.642, 6.31], [9.545, 7.375, 15.249], [7.65, 1.052, 6.319], [8.657, 0.476, 12.645], [9.894, 7.629, 8.824], [5.822, 7.405, 12.815], [5.708, 5.776, 7.277], [1.197, 8.036, 6.549], [1.365, 8.323, 14.886], [0.794, 8.129, 8.146], [0.125, 5.529, 6.994], [5.705, 8.242, 10.379], [8.999, 10.402, 8.574], [2.305, 1.253, 7.913], [3.149, 7.589, 12.926], [0.942, 1.291, 5.567], [7.701, 0.554, 7.871], [5.988, 5.991, 8.865], [3.509, 1.893, 8.819], [5.555, 10.015, 12.201], [7.916, 8.582, 11.582], [4.406, 6.59, 12.623], [0.524, 9.231, 5.696], [6.334, 8.695, 11.842], [8.326, 0.084, 14.18], [10.266, 8.594, 12.868], [8.339, 3.732, 8.642], [10.292, 8.576, 14.527], [3.242, 3.494, 8.829], [4.696, 9.592, 7.385], [5.389, 7.23, 6.615], [7.774, 2.646, 6.266], [4.857, 0.524, 6.684], [4.173, 8.086, 7.293], [6.11, 3.373, 10.09], [3.883, 7.493, 8.787], [3.593, 0.827, 5.7], [7.648, 3.608, 10.101], [7.335, 9.336, 14.354], [9.291, 7.793, 11.852], [1.544, 5.079, 7.654], [6.196, 0.616, 5.786], [0.306, 1.784, 11.991], [2.288, 3.321, 12.965], [10.056, 7.492, 10.444], [0.556, 6.672, 5.928], [9.424, 0.317, 10.093], [8.898, 6.474, 12.707], [10.387, 0.167, 6.053], [2.803, 8.039, 6.432], [2.924, 4.26, 7.424], [9.356, 1.262, 11.429], [10.269, 0.291, 7.664], [5.198, 2.711, 21.296], [8.653, 0.966, 21.724], [6.26, 4.471, 22.695], [5.66, 0.677, 19.272], [1.985, 6.218, 23.672], [5.21, 6.21, 21.19], [8.344, 8.498, 17.926], [1.738, 6.205, 19.646], [5.601, 6.204, 19.192], [4.093, 0.89, 18.147], [2.912, 4.344, 15.763], [8.679, 7.951, 21.694], [9.67, 0.969, 23.45], [7.845, 2.756, 20.037], [2.666, 9.59, 21.778], [6.258, 0.971, 22.702], [8.456, 2.719, 23.796], [3.314, 7.969, 23.633], [7.148, 6.223, 22.077], [6.896, 4.031, 16.007], [2.961, 0.946, 20.053], [1.985, 9.715, 23.675], [4.175, 7.972, 21.828], [7.148, 2.72, 22.077], [1.912, 2.992, 19.797], [8.454, 6.213, 23.792], [7.508, 6.465, 19.989], [3.344, 7.809, 19.846], [10.486, 2.373, 19.484], [1.926, 7.203, 17.798], [9.672, 4.469, 23.437], [2.589, 2.318, 17.967], [7.049, 3.012, 17.708], [3.31, 0.967, 23.623], [0.233, 2.711, 22.733], [5.15, 10.099, 16.924], [7.148, 9.721, 22.08], [8.656, 4.556, 21.655], [2.753, 6.206, 21.805], [8.453, 9.715, 23.802], [0.232, 6.216, 22.736], [0.232, 9.715, 22.745], [6.257, 7.971, 22.704], [0.945, 4.464, 24.509], [4.22, 4.424, 21.833], [4.256, 0.966, 21.757], [6.768, 9.763, 18.176], [9.458, 4.268, 19.689], [3.707, 4.1, 17.531], [6.035, 4.388, 18.67], [9.67, 7.969, 23.445], [9.166, 7.874, 19.606], [3.312, 4.471, 23.621], [3.543, 4.535, 19.834], [4.996, 2.468, 17.164], [2.73, 9.792, 18.03], [10.492, 10.16, 19.415], [4.334, 6.067, 17.577], [3.71, 8.056, 17.435], [5.15, 9.684, 21.365], [0.945, 0.969, 24.519], [8.99, 0.964, 19.713], [5.634, 8.061, 18.414], [5.074, 2.668, 13.912], [0.797, 4.545, 20.579], [1.984, 2.716, 23.67], [0.944, 7.963, 24.517], [7.745, 9.724, 20.086], [1.855, 9.495, 19.842], [1.723, 4.566, 18.236], [0.692, 7.875, 20.279], [2.726, 2.805, 21.782], [9.769, 10.12, 14.932], [7.312, 6.729, 14.823], [0.536, 5.737, 16.427], [7.658, 1.437, 14.852], [5.235, 0.21, 14.533], [10.35, 1.722, 16.583], [4.446, 5.254, 13.452], [8.049, 1.014, 17.882], [3.279, 9.872, 11.346], [7.735, 4.342, 13.442], [3.02, 10.053, 13.734], [10.009, 6.109, 18.948], [6.828, 3.108, 14.446], [8.954, 3.755, 17.779], [3.88, 8.118, 15.422], [4.27, 3.466, 11.353], [3.593, 3.776, 14.225]]}, "run_times": ["melt and quench of 2 cells with the learned potential PET-MAD, 64 runs (161 atoms): 2,079 to 7,228 s each on 4 vCPUs (AMD EPYC, Intel Xeon).", "r²SCAN relaxation, 128 runs (161 atoms): 100 to 903 s each on 16 vCPUs (AMD EPYC, Intel Xeon).", "HSE06 single point, 4 runs (161 atoms): 386 to 603 s each on 16 vCPUs (AMD EPYC)."]}